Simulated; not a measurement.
{"formula": "Sc4Ir3Pd", "space_group": "P4/mmm", "property": "electric field gradients and quadrupole couplings", "method": {"name": "r²SCAN", "program": "dft", "known_error": "These runs use's own PAW data, which differ from the ground state's."}, "notes": ["The gradients are for atoms at rest. Vzz is the tensor's principal value of largest size. A coupling is the size of eQVzz/h, for the isotope's tabulated quadrupole moment Q (Stone, IAEA, INDC(NDS)-0833, 2021). A site's number counts its element's sites in the structure's order.", "Spin–orbit coupling is left out, which can move the gradients at and beside Ir. In our tests it moved some heavy elements' by next to nothing, and Bi's in Bi₂Se₃ by over half."], "caution": "Some of these results are doubtful; see the notes after them.", "structure": {"cell": {"a": 3.157, "c": 13.561}, "sites": [["Sc", "2g", 0, 0, 0.1222], ["Sc", "2g", 0, 0, 0.3677], ["Ir", "1c", 0.5, 0.5, 0], ["Ir", "2h", 0.5, 0.5, 0.2474], ["Pd", "1d", 0.5, 0.5, 0.5]], "relaxed_in": "r²SCAN", "starting_structure": "a guess, made by putting other elements into another crystal's structure, and relaxing or resizing it with learned potentials"}, "values": {"sites": {"Sc1": {"Vzz_1e21_V_per_m2": -1.06, "asymmetry": 0.0, "isotope": "45Sc", "quadrupole_coupling_size_MHz": 5.61, "highest_NQR_line_MHz": 1.2}, "Sc2": {"Vzz_1e21_V_per_m2": -0.93, "asymmetry": 0.0, "isotope": "45Sc", "quadrupole_coupling_size_MHz": 4.94, "highest_NQR_line_MHz": 1.06}, "Ir1": {"Vzz_1e21_V_per_m2": 10.9, "asymmetry": 0.0, "Vzz_axis": "along c", "isotope": "191Ir", "quadrupole_coupling_size_MHz": 215, "highest_NQR_line_MHz": 108}, "Ir2": {"Vzz_1e21_V_per_m2": 9.03, "asymmetry": 0.0, "Vzz_axis": "along c", "isotope": "191Ir", "quadrupole_coupling_size_MHz": 178, "highest_NQR_line_MHz": 89.1}, "Pd": {"Vzz_1e21_V_per_m2": null}}}, "ground_state": {"method": "r²SCAN", "program": "dft", "energy_above_hull_meV_per_atom": 5, "magnetic_order": "none"}, "notes_on_the_results": {"notes": ["In 10²¹ V/m², Vzz comes out as −0.39 (asymmetry 0.00) at Pd. That isn't given as a value, since it changes much with the k-points.", "By Löwdin's projections in the DFT code, Ir1's d orbitals hold 8.12 electrons, and dxy + dx²−y² − (dxz + dyz)/2 − dz² is −0.07, with z along the axis of Vzz; Ir2's d orbitals hold 8.12 electrons, and dxy + dx²−y² − (dxz + dyz)/2 − dz² is −0.08, with z along the axis of Vzz. These counts move charge from anions to cations, so they compare only between sites with like neighbours, and to about 0.03 electron. A positive imbalance makes Vzz more positive, but uneven p orbitals, which aren't counted, often outweigh it.", "The gradient at Ir1 and Ir2 is less sure than the known error says.", "At Sc1 and Sc2, a coarser mesh of k-points may change the gradient by up to a quarter, or by 0.04 × 10²¹ V/m² where it is small."]}, "run_times": {"this_property": ["r²SCAN single point with electric field gradients (8 atoms, 2,888 k-points): 50 s on 4 vCPUs (Intel Xeon).", "r²SCAN single point with electric field gradients on a coarser k-mesh as a check (8 atoms, 1,350 k-points): 43 s on 4 vCPUs (Intel Xeon).", "r²SCAN single point (8 atoms, 676 k-points): 22 s on 4 vCPUs (AMD EPYC).", "Together these used 7.7 vCPU-minutes."]}}